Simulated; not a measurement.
{"formula": "SrGa2Sn", "space_group": "Pnma", "property": "plasma frequency and Fermi velocity", "method": {"name": "r²SCAN", "program": "The DFT code and BoltzTraP2 26.3.1", "known_error": "In our tests on 28 metals, its plasma frequencies missed the measured ones by 13% in the median and were mostly too high, most of all in the magnets Fe and FeSn, at 1.7 and 2.6 times the measured."}, "notes": ["BoltzTraP2 interpolated the bands from 11592 irreducible k-points. The sums over the Fermi surface are at 300 K, without spin–orbit coupling. The plasma frequency is Drude's, unscreened. All electrons are taken to have one mean free path λ, which isn't calculated. Correlations that make electrons heavier are left out."], "structure": {"cell": {"a": 7.489, "b": 4.672, "c": 11.609}, "sites": [["Sr", "4c", 0.1347, 0.25, 0.1357], ["Ga", "4c", 0.032, 0.25, 0.6601], ["Ga", "4c", 0.1775, 0.25, 0.8541], ["Sn", "4c", 0.1503, 0.25, 0.432]], "relaxed_in": "r²SCAN", "starting_structure": "a calculated one from the Alexandria database"}, "values": {"plasma_frequency_eV": 2.68, "rms_fermi_velocity_1e5_m_per_s": 5.16, "resistivity_times_mean_free_path_1e-16_ohm_m2": 39.7, "lowest_plasma_frequency_eV": 1.63, "highest_plasma_frequency_eV": 3.98, "resistivity_times_mean_free_path_along_best_axis_1e-16_ohm_m2": 20.3, "resistivity_times_mean_free_path_along_worst_axis_1e-16_ohm_m2": 84.6}, "ground_state": {"method": "r²SCAN", "program": "dft", "energy_above_hull_meV_per_atom": 68, "magnetic_order": "none"}, "notes_on_the_results": {"notes": ["The plasma frequency is 3.98 eV along b, 1.73 along a and 1.63 along c, with a root mean square of 2.68. On their own k-mesh, these sums have 0.26 states per eV and atom at the Fermi level.", "The resistivity times λ is 20.3 × 10⁻¹⁶ Ω m² along b, 69.3 along a and 84.6 along c, with a harmonic mean of 39.7."]}, "run_times": {"this_property": ["r²SCAN single point with band energies, 21 runs (16 atoms, 126 k-points): from 23 s (bands at 46 k-points) to 4.3 min (bands at 1,656 k-points) on 16 vCPUs, summing to 36 min.", "BoltzTraP2, band interpolation and Boltzmann transport, 5 runs (16 atoms): from 3 s (8 bands, 46 irreducible k-points) to 19 s (8 bands, 1,566 irreducible k-points) on 4 vCPUs (AMD EPYC), summing to 35 s.", "BoltzTraP2, band interpolation and Boltzmann transport, 2 runs (16 atoms, 8 bands): 1.9 min (4,260 irreducible k-points) and 8.3 min (11,592 irreducible k-points) on 32 vCPUs (AMD EPYC).", "Together these used 15 vCPU-hours."]}}